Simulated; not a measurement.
{"formula": "InTe", "space_group": "Fm-3m", "property": "the optical frequencies, with the atoms that move in each", "method": {"name": "lattice dynamics at Γ, starting from the crystal as relaxed in BEEF-vdW", "program": "VASP 6.6.1", "run_in": "BEEF-vdW", "as_run": ["VASP calculated the vibrations at Γ from displacements in BEEF-vdW, for the relaxed crystal."], "in_general": "The harmonic frequencies at the zone centre of the primitive cell are calculated in the ground state's own method and magnetic order, for a metal or an insulator. They leave out the longitudinal shift, anharmonicity and the rest of the zone, so they can't show that a crystal is stable. Against 15 or more crystals' measurements, r²SCAN's and HSE06's highest frequency was typically 2 or 3% off, more if soft. Our DFT code gives the force constants, or VASP the forces on displaced atoms, from which our own scripts take them. The scripts impose the crystal's symmetry and the acoustic sum rule, and find the modes."}, "notes": ["VASP calculated the vibrations at Γ from displacements in BEEF-vdW, for the relaxed crystal."], "structure": {"cell": {"a": 6.367}, "sites": [["In", "4a", 0, 0, 0], ["Te", "4b", 0.5, 0.5, 0.5]], "relaxed_in": "BEEF-vdW", "starting_structure": "a measured one from the Crystallography Open Database"}, "values": {"lowest_optical_vibration_at_Γ_in_cm⁻¹": 69, "highest_vibration_at_Γ_without_the_longitudinal_shift_in_cm⁻¹": 69}, "notes_on_the_results": {"notes": ["Optical vibrations at Γ in cm⁻¹: 69 (×3). Its kinetic energy is 53% In and 47% Te.", "Each element's frequency in cm⁻¹, if one of its atoms moved in every primitive cell, all in step, with the other atoms held, as a root mean square over sites and directions: In 50 and Te 47. The root mean square of all the frequencies at Γ, with the three acoustic ones as zero, is 49 cm⁻¹."]}, "run_times": {"this_calculation": ["VASP, BEEF-vdW forces in one displaced cell for Γ phonons, 2 runs (2 atoms, 15×15×15 k-mesh): 44 to 83 s each on 16 vCPUs."]}}